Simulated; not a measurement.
{"formula": "Ti4Cu2O", "space_group": "Fd-3m", "property": "a calculation that gave no result", "of": {"calculation": "a search for hops in a learned potential", "settings": {"ion": "Cu", "by": "vacancy"}}, "method": {"name": "a search for hops in a learned potential, for the crystal as relaxed in r²SCAN", "program": "UPET 0.3.1, and the DFT code"}, "notes": ["The remaining notes are on the crystal's structure and ground state.", "r²SCAN can give a metal moments that are too large, or that the real one lacks, and can choose the wrong order."], "caution": "The crystal's structure or ground state is in some doubt; see the notes after the results.", "structure": {"origin_choice": 2, "cell": {"a": 11.39}, "sites": [["Ti", "16c", 0, 0, 0], ["Ti", "48f", 0.4417, 0.125, 0.125], ["Cu", "32e", 0.2089, 0.2089, 0.2089], ["O", "16d", 0.5, 0.5, 0.5]], "relaxed_in": "r²SCAN", "starting_structure": "a measured one from the Crystallography Open Database"}, "ground_state": {"method": "r²SCAN", "program": "dft", "energy_above_hull_meV_per_atom": 0, "magnetic_order": "ferromagnetic", "kind_of_order_is_decided_in_this_method": false}, "notes_on_the_results": {"notes": ["No barrier is given for Cu by vacancies, since the search in the learned potential failed to reach the saddle of a hop that may decide the barrier. So DFT had no sound path to calculate. The search ran in the learned potential PET-OMat, in a supercell of 112 atoms that repeats every 11.4 Å, with the crystal's lattice held. The vacancy and its saddles were then relaxed again in a cell of 224 atoms (16.1 Å), whose energies are given. Energies are counted from the vacancy's lowest form. The lowest hops are one of 2.70 Å along ⟨110⟩, with its saddle at 1.96 eV; one of 4.13 Å, at 4.33 eV; one of 5.35 Å along ⟨110⟩, at 4.67 eV. Of 4 candidate hops, 3 were followed to a saddle. As the potential relaxes them, without DFT, the hops that it followed to a saddle cross the crystal in all three directions at 4.33 eV, which is at best an upper limit. That figure doesn't count as a value. Halfway along, and roughly relaxed by the potential in the smaller cell, one hop whose saddle wasn't reached lies at 0.84 eV. The search broke down there, so that is no result. Every barrier, place, length and energy here, but the perfect crystal's, comes from structures that the learned potential relaxed and DFT didn't. Fixed settings of the search for hops, unless a run says otherwise: BFGS relaxes the defect's forms to 0.015 eV/Å or for 150 steps, whichever comes first. Each hop is first relaxed halfway along, in up to 5 of the roomiest ways past the atoms in between. Only hops that may bear on a barrier, and a few more, get a band, by one of those ways. Another way gets one only if its middle lies below that band's top, so a lower way can be missed. A band starts with 5 to 9 images between its ends, and has springs of 1 eV/Å² and the improved tangent. FIRE moves it to 0.3 eV/Å or for 25 steps, and then, with its top image climbing and looser limits for the others, to 0.04 eV/Å or for 80 steps. A band that passes a resting place is split there. A top image that hasn't settled is then moved on its own, by BFGS. A hop is given up if its ends relax to other places, if over 0.12 eV/Å is left on its top image, or if an atom jumps over 2.2 Å between images. In a larger cell BFGS relaxes each form and saddle to 0.01 eV/Å or for 110 steps, with a saddle kept from moving along its unstable mode, or along its band if none is found. It counts as lost there if its fastest atom's distance to one of its 4 nearest neighbours changes by over 0.3 Å. Any band still running 120 minutes into the search is stopped, and so is any relaxation at 180 minutes. Fixed settings of the denser bands in PET-OMat: up to 12 hops that still have no saddle, and may decide the easiest path or the barrier that was asked for, get such bands from two starts, and keep the lower. Those have 7 to 35 images between their ends, whatever number the run has set, and springs of 5 eV/Å². FIRE moves them whole for up to 250 steps, and only then do their top images climb, by BFGS. They are given up 220 minutes into the search, and in this potential the search's other two limits on time are 180 minutes longer than usual. Within one search, any second potential only recalculates the energies, with no atom moved, and its figures aren't given here.", "The remaining notes are on the crystal's structure and ground state.", "The magnetic order is undecided, since the lowest states are too close to rank with confidence."]}, "run_times": {"this_calculation": ["The learned potential PET-OMat, relaxations and nudged elastic bands for a vacancy's hops, then single points of the smaller cell in MACE-MPA-0 (111 atoms, at least 3 paths, minima and saddles relaxed again with 223 atoms): 17 min on 16 vCPUs (Intel Xeon)."]}}